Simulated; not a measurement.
{"formula": "Ag2In2TeSe3", "space_group": "C2", "property": "electronic permittivity and Born charges", "method": {"name": "HSE06 perturbation theory, with the ions held, on the structure from r²SCAN+rVV10", "program": "dft", "known_error": "In our tests of HSE06 on 19 crystals without moments, the electronic permittivity was typically 2% from the measured one, and at worst 35% too low."}, "notes": ["The structure's stability wasn't tested in HSE06.", "The remaining notes are on the crystal's structure and ground state.", "The ground state's two gaps alone don't show whether spin–orbit coupling has inverted the bands.", "r²SCAN+rVV10 puts Cu's and Ag's filled d levels too high, so such a compound's gap is typically 0.6 to 1.1 eV too narrow, and can close."], "caution": "Some of these results are doubtful; see the notes after them.", "values": {"electronic_permittivity": null, "refractive_index": null, "principal_refractive_indices": null, "birefringence": null, "reflectance_below_the_gap": null, "electronic_polarisability_Å3_per_formula_unit": null, "electronic_permittivity_tensor": null, "born_charges_e": null}, "structure": {"cell": {"a": 13.484, "b": 6.166, "c": 6.246, "beta": 116.81}, "sites": [["Ag", "4c", 0.1333, 0, 0.8681], ["In", "4c", 0.1271, 0.5199, 0.3845], ["Te", "2a", 0, 0.2527, 0], ["Se", "2b", 0, 0.7606, 0.5], ["Se", "4c", 0.2506, 0.2661, 0.741]], "relaxed_in": "r²SCAN+rVV10", "starting_structure": "a calculated one from the Open Quantum Materials Database"}, "ground_state": {"method": "r²SCAN+rVV10", "program": "dft", "energy_above_hull_meV_per_atom": 8, "magnetic_order": "none"}, "notes_on_the_results": {"notes": ["The numbers that follow are only as calculated, and are too unsure to count as results. The response to a field didn't converge with the k-points of our usual mesh, and no finer one was run.", "Electronic permittivity ε∞, with the ions held: 7.00 along b, and from 6.95 to 7.10 in the plane of a and c, with a mean of 7.02. Well below the gap and above the vibrations, the mean gives a refractive index of 2.649, and the birefringence is 0.029.", "Born charges in e, as means over directions: Ag +1.23, In +2.84, Te −1.68 (principal values −2.33, −1.47 and −1.24), Se1 −2.17 (principal values −2.93, −1.91 and −1.65), Se2 −2.15 (principal values −2.88, −1.98 and −1.59).", "Where the gap without exact exchange is narrow or closed, as it is here, HSE06's electronic permittivity can be far off.", "Spin–orbit coupling may invert the bands, and these values, which leave it out, could then be far off."]}, "run_times": {"this_property": ["HSE06 single point (8 atoms, 32 k-points): 61 s on 16 vCPUs (AMD EPYC).", "HSE06 DFPT permittivity and Born charges with their ground state (8 atoms, 32 k-points): 20 min on 16 vCPUs (AMD EPYC).", "Together these used 5.6 vCPU-hours."]}}